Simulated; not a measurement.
{"formula": "Sr2La2MgRu3O12", "space_group": "P2_1/c", "property": "orbital make-up of the electronic states", "method": {"name": "r²SCAN, with Löwdin's projections of the states", "program": "our DFT code", "known_error": "In our tests on 61 crystals, our DFT code and VASP agreed within 0.05 eV on a centre and 1 point on a share nine times in ten, but another choice of orbitals often changes a share by 10 to 60% of itself, and typically moves a centre by 0.1 eV, or by 0.3 for an early metal's d and 0.7 for a metal's p."}, "notes": ["Our DFT code projects the states on free atoms' orbitals, made orthogonal by Löwdin's method, and our own script averages over energy, so counts and shares are approximate.", "A shell's centre is the mean energy of the middle 80% of its filled states, over all its element's atoms, and its marks are the means around their 10% and 90% points. Its count includes its share of the bonds, so a formally empty shell has one too.", "What a shell has below the lowest energy that is counted, as in the 2s bands of N, O and F, is left out, so its count can be short.", "Energies are from the Fermi level, and states are counted down to −12 eV. A shell may have gaps between its marks, so its centre is a mean and needn't be a level. Weight in a distant band can pull a mark far out, and the centre too.", "Densities of states are of both spins, and are converged to about 5%, except beside narrow peaks and in dips. Those at the Fermi level are averaged over about 0.1 eV, so beside a steep edge they take in its tail.", "The rest of the states lies in shells that aren't named, such as most elements' outer s, or in no orbital, as between the atoms. Most metals' empty p shells aren't projected on, so their neighbours' counts and shares take in part of that weight.", "The empty d shell of Sr is projected on for the shares, and not for the counts.", "The d shells of Sr and La are wide enough to take in part of the neighbours' states, so their weight in the filled states and at the Fermi level can be too high.", "The f shell of La is empty in the free atom, so its count is mixed in from other states, and its weight in the filled states and at the Fermi level depends much on the projection.", "The remaining notes are on the crystal's structure and ground state.", "Without a U, r²SCAN can turn an insulating oxide or halide with moments into a metal.", "r²SCAN can give a metal moments that are too large, or that the real one lacks, and can choose the wrong order."], "caution": "The crystal's structure or ground state is in some doubt; see the notes after the results.", "structure": {"cell": {"a": 15.864, "b": 5.547, "c": 5.557, "beta": 90.22}, "sites": [["Sr", "4e", 0.3764, 0.0043, 0.4706], ["La", "4e", 0.1163, 0.5076, 0.0321], ["Mg", "2a", 0, 0, 0], ["Ru", "2b", 0.5, 0, 0], ["Ru", "4e", 0.2517, 0.0046, 0.9974], ["O", "4e", 0.0154, 0.7009, 0.7999], ["O", "4e", 0.1301, 0.0662, 0.9871], ["O", "4e", 0.2303, 0.7163, 0.7813], ["O", "4e", 0.2674, 0.2154, 0.7141], ["O", "4e", 0.3767, 0.5598, 0.5051], ["O", "4e", 0.4841, 0.2196, 0.7196]], "relaxed_in": "r²SCAN", "starting_structure": "a calculated one from the Alexandria database"}, "values": {"filled_shells": {"La 5d": {"electrons_per_atom": 1.2, "centre_eV": -3.95, "lower_mark_eV": -6.0, "upper_mark_eV": -2.1}, "La 4f": {"electrons_per_atom": 0.2, "centre_eV": -2.97, "lower_mark_eV": -5.1, "upper_mark_eV": -1.5}, "Ru 4d": {"electrons_per_atom": 5.9, "centre_eV": -4.05, "lower_mark_eV": -7.2, "upper_mark_eV": -0.6}, "O 2p": {"electrons_per_atom": 5.0, "centre_eV": -4.05, "lower_mark_eV": -6.7, "upper_mark_eV": -1.9}}, "states_at_the_fermi_level_per_eV_per_atom": 0.14, "mean_states_per_eV_per_atom_in_ranges_from_the_fermi_level": {"−1.5 to 0 eV": 0.33, "−0.3 to 0 eV": 0.22, "0 to 0.3 eV": 0.22, "0 to 1.5 eV": 0.24}, "shares_at_the_fermi_level_percent": {"Ru 4d": 66, "O 2p": 29, "La 5d": 1, "Sr 4d": 1, "La 4f": 1, "the rest": 2}, "states_at_the_fermi_level_per_eV_per_atom_of_its_element": {"Sr 4d": 0.014, "La 5d": 0.016, "La 4f": 0.007, "Ru 4d": 0.6, "O 2p": 0.067}}, "ground_state": {"method": "r²SCAN", "program": "our DFT code", "energy_above_hull_meV_per_atom": 20, "magnetic_order": "ferromagnetic", "kind_of_order_is_decided_in_this_method": false}, "notes_on_the_results": {"notes": ["Within 1.5 eV of the Fermi level the density of states, per eV and atom and averaged over about 0.1 eV, is highest (0.56) at −1.00 eV. It stays above half of that from −1.48 to −0.63 eV. Within 1.5 eV of the Fermi level it is lowest (0.090) at +1.20 eV.", "The remaining notes are on the crystal's structure and ground state.", "Another structure of this formula, one from the Materials Project in space group P1, lies 16 meV per atom below the crystal.", "The magnetic order is undecided, since the lowest states are too close to rank with confidence.", "The ground state leaves out spin–orbit coupling, which is strong on Ru, and can change or remove the moments, and with them the order and any gap."]}, "run_times": {"this_property": ["Our DFT code, r²SCAN single point with density of states, 2 runs (40 atoms, 147 k-points, 720-point k-mesh for the density of states, spin-polarised): 6.6 to 8.0 min each on 16 vCPUs (AMD EPYC).", "Of these, the runs added for the analysis of the shells (methods run: r²SCAN) used 2.1 vCPU-hours.", "Of these, the runs added for the analysis of the Fermi level (methods run: r²SCAN) used 1.8 vCPU-hours.", "A calculation may also rest on runs that weren't added for it."]}}